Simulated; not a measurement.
{"formula": "Co2TiAl", "space_group": "Fm-3m", "property": "orbital make-up of the electronic states", "method": {"name": "r²SCAN, with Löwdin's projections of the states", "program": "our DFT code", "known_error": "In our tests on 61 crystals, our DFT code and VASP agreed within 0.05 eV on a centre and 1 point on a share nine times in ten, but another choice of orbitals often changes a share by 10 to 60% of itself, and typically moves a centre by 0.1 eV, or by 0.3 for an early metal's d and 0.7 for a metal's p."}, "notes": ["Our DFT code projects the states on free atoms' orbitals, made orthogonal by Löwdin's method, and our own script averages over energy, so counts and shares are approximate.", "A shell's centre is the mean energy of the middle 80% of its filled states, over all its element's atoms, and its marks are the means around their 10% and 90% points. Its count includes its share of the bonds, so a formally empty shell has one too.", "Energies are from the Fermi level, and states are counted down to −12 eV, or −17 for Ti 3d and Al 3p. A shell may have gaps between its marks, so its centre is a mean and needn't be a level. Weight in a distant band can pull a mark far out, and the centre too.", "Densities of states are of both spins, and are converged to about 5%, except beside narrow peaks and in dips. Those at the Fermi level are averaged over about 0.1 eV, so beside a steep edge they take in its tail.", "The rest of the states lies in shells that aren't named, such as most elements' outer s, or in no orbital, as between the atoms. Most metals' empty p shells aren't projected on, so their neighbours' counts and shares take in part of that weight.", "The remaining notes are on the crystal's structure and ground state.", "r²SCAN can give a metal moments that are too large, or that the real one lacks, and can choose the wrong order."], "caution": "The crystal's structure or ground state is in some doubt; see the notes after the results.", "values": {"filled_shells": {"Co 3d": {"electrons_per_atom": 7.9, "centre_eV": -2.39, "lower_mark_eV": -4.0, "upper_mark_eV": -1.3}, "Ti 3d": {"electrons_per_atom": 3.0, "centre_eV": -2.55, "lower_mark_eV": -5.0, "upper_mark_eV": -1.0}, "Al 3p": {"electrons_per_atom": 2.7, "centre_eV": -3.55, "lower_mark_eV": -6.0, "upper_mark_eV": -1.2}}, "states_at_the_fermi_level_per_eV_per_atom": 0.25, "mean_states_per_eV_per_atom_in_ranges_from_the_fermi_level": {"−1.5 to 0 eV": 0.67, "−0.3 to 0 eV": 0.23, "0 to 0.3 eV": 0.3, "0 to 1.5 eV": 0.68}, "shares_at_the_fermi_level_percent": {"Co 3d": 46, "Ti 3d": 28, "Al 3p": 16, "the rest": 11}, "states_at_the_fermi_level_per_eV_per_atom_of_its_element": {"Co 3d": 0.23, "Ti 3d": 0.28, "Al 3p": 0.16}}, "structure": {"cell": {"a": 5.821}, "sites": [["Co", "8c", 0.25, 0.25, 0.25], ["Ti", "4a", 0, 0, 0], ["Al", "4b", 0.5, 0.5, 0.5]], "relaxed_in": "r²SCAN", "starting_structure": "a calculated one from the Materials Project"}, "ground_state": {"method": "r²SCAN", "program": "our DFT code", "energy_above_hull_meV_per_atom": 0, "magnetic_order": "antiferromagnetic"}, "notes_on_the_results": {"notes": ["Within 1.5 eV of the Fermi level the density of states, per eV and atom and averaged over about 0.1 eV, is highest (2.23) at the lower end of that range. Within 1.5 eV of the Fermi level it is lowest (0.22) at −0.35 eV.", "The remaining notes are on the crystal's structure and ground state.", "In its magnetic order, a distortion strains the crystal by up to 2.2%, which is averaged out in the structure that is given."]}, "run_times": {"this_property": ["Our DFT code, r²SCAN single point with density of states (8 atoms, 486 k-points, 3,072-point k-mesh for the density of states, spin-polarised): 42 s on 16 vCPUs (AMD EPYC)."]}}